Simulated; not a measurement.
{"formula": "Pb4O(PO4)2", "space_group": "P2_1/c", "property": "effective masses", "method": {"name": "r²SCAN without spin–orbit coupling or phonons, as the bare bands' conductivity masses, averaged over each edge's carriers at 300 K", "program": "The DFT code and BoltzTraP2 26.3.1"}, "notes": ["A carrier's mass is the harmonic mean over directions.", "The distance to the next band is the least at one k-point, among the states within 0.1 eV of the edge.", "Spin–orbit coupling on its heavy atoms can change the masses markedly.", "Coordinates of k are in the reciprocal axes of the conventional cell.", "The remaining notes are on the crystal's structure and ground state.", "The gap in r²SCAN is typically 20 to 30% too narrow, by our tests.", "With spin–orbit coupling a gap in r²SCAN is usually too narrow, so it needn't be nearer the real one than the gap without."], "caution": "Some of these results are doubtful; see the notes after them.", "structure": {"cell": {"a": 9.498, "b": 7.172, "c": 14.604, "beta": 104.48}, "sites": [["Pb", "4e", 0.0355, 0.1998, 0.3516], ["Pb", "4e", 0.2827, 0.5138, 0.6123], ["Pb", "4e", 0.3144, 0.5027, 0.0849], ["Pb", "4e", 0.3263, 0.7281, 0.3315], ["P", "4e", 0.0324, 0.7065, 0.4028], ["P", "4e", 0.3689, 0.2338, 0.8136], ["O", "4e", 0.0279, 0.005, 0.11], ["O", "4e", 0.0669, 0.7254, 0.8089], ["O", "4e", 0.0801, 0.1684, 0.5702], ["O", "4e", 0.1805, 0.7149, 0.4762], ["O", "4e", 0.2322, 0.7111, 0.1735], ["O", "4e", 0.2544, 0.1016, 0.838], ["O", "4e", 0.2932, 0.0779, 0.2811], ["O", "4e", 0.4277, 0.1438, 0.7336], ["O", "4e", 0.5009, 0.7409, 0.0999]], "relaxed_in": "r²SCAN", "starting_structure": "a measured one from the Crystallography Open Database"}, "values": {"electron_mass_mₑ": 1.0, "electron_masses_by_direction_mₑ": {"along b": 0.73, "at 7° from the normal to the bc plane": 0.82, "at 7° from c": 2.9}, "electron_density_of_states_mass_mₑ": 1.1, "effective_density_of_conduction_states_at_300_K_per_cm3": 2.8e+19, "conduction_bottom_at": "zone-boundary point k = (0.5, 0, 0)", "distance_to_the_next_conduction_band_eV": 0.0, "hole_mass_mₑ": 4.0, "hole_masses_by_direction_mₑ": {"along b": 2.6, "at 2° from a": 3.1, "at 2° from the normal to the ab plane": 26}, "hole_density_of_states_mass_mₑ": 4.8, "effective_density_of_valence_states_at_300_K_per_cm3": 2.6e+20, "valence_top_at": "near k = (0, 0.43, 0)", "distance_to_the_next_valence_band_eV": 0.0}, "ground_state": {"method": "r²SCAN", "program": "dft", "energy_above_hull_meV_per_atom": 0, "magnetic_order": "none"}, "notes_on_the_results": {"notes": ["The remaining notes are on the crystal's structure and ground state.", "The ground state's band edges weren't searched for again with spin–orbit coupling, so its gap with that may be too wide."], "on_the_method": {"known_error": "We have no test on bands as narrow as its holes', whose masses depend strongly on the functional, and whose real carriers often hop as small polarons."}}, "run_times": {"this_property": ["r²SCAN single point with band energies, 7 runs (60 atoms, 12 k-points): from 13 s (bands at 1 k-point) to 3.1 min (bands at 320 k-points) on 16 vCPUs, summing to 11 min.", "BoltzTraP2, band interpolation and Boltzmann transport (60 atoms, 12 bands, 408 irreducible k-points): 11 s on 4 vCPUs (AMD EPYC).", "Together these used 3.0 vCPU-hours."]}}